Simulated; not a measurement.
{"formula": "Mg3Ta6O11", "space_group": "P-3m1", "property": "electric field gradients and quadrupole couplings", "method": {"name": "r²SCAN", "program": "dft", "known_error": "In our tests on 74 crystals, 83 quadrupole couplings of various elements lay typically 10% from the measured ones, and within 25% four times in five, though small ones can be far off."}, "notes": ["The gradients are for atoms at rest. Vzz is the tensor's principal value of largest size. A coupling is the size of eQVzz/h, for the isotope's tabulated quadrupole moment Q (Stone, IAEA, INDC(NDS)-0833, 2021). A site's number counts its element's sites in the structure's order.", "Spin–orbit coupling is left out, which can move the gradients at and beside Ta. In our tests it moved some heavy elements' by next to nothing, and Bi's in Bi₂Se₃ by over half.", "The remaining notes are on the crystal's structure and ground state.", "With spin–orbit coupling a gap in r²SCAN is usually too narrow, so it needn't be nearer the real one than the gap without."], "values": {"sites": {"Mg1": {"Vzz_1e21_V_per_m2": -0.087, "asymmetry": 0.0, "Vzz_axis": "along c", "isotope": "25Mg", "quadrupole_coupling_size_MHz": 0.419, "highest_NQR_line_MHz": 0.126}, "Mg2": {"Vzz_1e21_V_per_m2": -0.6, "asymmetry": 0.0, "Vzz_axis": "along c (towards a neighbouring O)", "isotope": "25Mg", "quadrupole_coupling_size_MHz": 2.89, "highest_NQR_line_MHz": 0.867}, "Ta": {"Vzz_1e21_V_per_m2": -30.4, "asymmetry": 0.18, "isotope": "181Ta", "quadrupole_coupling_size_MHz": 2332, "highest_NQR_line_MHz": 498}, "O1": {"Vzz_1e21_V_per_m2": 0.46, "asymmetry": 0.0, "isotope": "17O", "quadrupole_coupling_size_MHz": 0.285, "highest_NQR_line_MHz": 0.085}, "O2": {"Vzz_1e21_V_per_m2": -2.35, "asymmetry": 0.24, "isotope": "17O", "quadrupole_coupling_size_MHz": 1.45, "highest_NQR_line_MHz": 0.431}, "O3": {"Vzz_1e21_V_per_m2": 0.89, "asymmetry": 0.37, "isotope": "17O", "quadrupole_coupling_size_MHz": 0.553, "highest_NQR_line_MHz": 0.162}}}, "structure": {"cell": {"a": 6.043, "c": 7.466}, "sites": [["Mg", "1a", 0, 0, 0], ["Mg", "2d", "1/3", "2/3", 0.0745], ["Ta", "6i", 0.1532, 0.8468, 0.6519], ["O", "2d", "1/3", "2/3", 0.8091], ["O", "3f", 0.5, 0, 0.5], ["O", "6i", 0.1563, 0.8437, 0.1725]], "relaxed_in": "r²SCAN", "starting_structure": "a guess, made by putting other elements into another crystal's structure, and relaxing or resizing it with learned potentials"}, "ground_state": {"method": "r²SCAN", "program": "dft", "energy_above_hull_meV_per_atom": 6, "magnetic_order": "none"}, "notes_on_the_results": {"notes": ["The remaining notes are on the crystal's structure and ground state.", "At its size, the gap in r²SCAN is typically 20 to 40% too narrow, by our tests, and can be under half the real one."]}, "run_times": {"this_property": ["r²SCAN single point with electric field gradients (20 atoms, 144 k-points): 14 s on 4 vCPUs (Intel Xeon)."]}}